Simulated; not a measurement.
{"formula": "Ba6NiCu", "space_group": "P-31c", "property": "barrier to an atom's migration", "of": {"atom": "Ba", "mechanism": "interstitial", "path": "the easiest"}, "method": {"name": "r²SCAN in a supercell, on paths from nudged elastic bands in the learned potential PET-OMat", "program": "The DFT code, with UPET 0.3.1 and ASE 3.30 for the paths", "known_error": "For self-interstitials in our tests, plain r²SCAN was within 0.06 eV of the measured barrier in four pure metals, and 0.8 eV above it in platinum."}, "notes": ["The barrier is the least energy, above the lowest form of one isolated interstitial, at which the hops that were found join into an endless path. The energy to make the interstitial, its binding to other defects, and zero-point motion are left out.", "The supercell has 48 atoms and repeats every 13.6 Å, with the crystal's lattice held. The interstitial is neutral, since the crystal is a metal.", "The potential's own figures, the hops' lengths and the size corrections come from structures that the learned potential PET-OMat relaxed and DFT didn't. The potential was trained on PBE.", "Each energy has its own size correction, for the strain between the defect and its periodic copies, which the potential finds in a cell of 288 atoms.", "PET-OMat takes no spins as input, and learned mostly from parallel ones.", "The search follows a limited number of forms and hops, and can miss a lower path.", "Fixed settings of the search for hops, unless a run says otherwise: BFGS relaxes the defect's forms to 0.015 eV/Å or for 150 steps, whichever comes first. Each hop is first relaxed halfway along, in up to 5 of the roomiest ways past the atoms in between. Only hops that may bear on a barrier, and a few more, get a band, by one of those ways. Another way gets one only if its middle lies below that band's top, so a lower way can be missed. A band starts with 5 to 9 images between its ends, and has springs of 1 eV/Å² and the improved tangent. FIRE moves it to 0.3 eV/Å or for 25 steps, and then, with its top image climbing and looser limits for the others, to 0.04 eV/Å or for 80 steps. A band that passes a resting place is split there. A top image that hasn't settled is then moved on its own, by BFGS. A hop is given up if its ends relax to other places, if over 0.12 eV/Å is left on its top image, or if an atom jumps over 2.2 Å between images. In a larger cell BFGS relaxes each form and saddle to 0.01 eV/Å or for 110 steps, with a saddle kept from moving along its unstable mode, or along its band if none is found. It counts as lost there if its fastest atom's distance to one of its 4 nearest neighbours changes by over 0.3 Å. Any band still running 120 minutes into the search is stopped, and so is any relaxation at 180 minutes.", "Fixed settings of the denser bands in PET-OMat: up to 12 hops that still have no saddle, and may decide the easiest path or the barrier that was asked for, get such bands from two starts, and keep the lower. Those have 7 to 35 images between their ends, whatever number the run has set, and springs of 5 eV/Å². FIRE moves them whole for up to 250 steps, and only then do their top images climb, by BFGS. They are given up 220 minutes into the search, and in this potential the search's other two limits on time are 180 minutes longer than usual.", "Fixed settings of DFT's correction of a hop: it takes up to 10 quasi-Newton steps, which start from the potential's force constants and move no atom over 0.2 Å. They end once the next is predicted to change the energy by under 0.02 eV, or 0.06 after the last that is allowed, and that change is added. A saddle whose first forces reach 0.15 eV/Å (rms) is also tested by a step off it, if any step is left.", "The remaining notes are on the crystal's structure and ground state.", "r²SCAN can give a metal moments that are too large, or that the real one lacks, and can choose the wrong order."], "caution": "Some of these results are doubtful; see the notes after them.", "values": {"barrier_eV": 0.06, "path_crosses_the_crystal": "in the ab plane", "hops_calculated_in_DFT": [{"between": "form A and form B", "atoms_move_by_Å": [1.7, 0.79], "saddle_above_the_lowest_form_eV": 0.03}, {"between": "form A and form C", "atoms_move_by_Å": [1.7, 1.55], "saddle_above_the_lowest_form_eV": 0.05}, {"between": "form A and form A", "atoms_move_by_Å": [2.71, 1.79, 1.79], "saddle_above_the_lowest_form_eV": 0.06}, {"between": "form C and form D", "length_Å": 0.88, "direction": "along a", "saddle_above_the_lowest_form_eV": 0.06}, {"between": "form A and form B", "atoms_move_by_Å": [3.71, 2.38, 1.79], "saddle_above_the_lowest_form_eV": 0.06}], "energy_above_the_lowest_form_eV": {"form A": 0.0, "form B": 0.02, "form C": 0.05, "form D": 0.06}, "neighbours_of_the_atom_that_moves_farthest": {"at_the_limiting_saddle": "1 Cu at 3.26 Å, 5 Ba at 3.53 to 4.04 Å and 1 Ni at 3.59 Å", "nearest_other_atom_there": "Ba at 4.16 Å", "nearest_Cu_there_had_they_not_moved": "3.55 Å"}, "size_correction_in_the_barrier_eV": -0.03, "by_the_learned_potential_alone": {"barrier_eV": 0.06, "energies_along_the_limiting_hop_without_size_correction_eV": [0.0, 0.06, 0.09, 0.09, 0.06, 0.03, 0.0], "limiting_hop_bows_by_Å": 0.2}}, "structure": {"cell": {"a": 7.869, "c": 15.041}, "sites": [["Ba", "12i", 0.0054, 0.3252, 0.121], ["Ni", "2b", 0, 0, 0], ["Cu", "2c", "1/3", "2/3", 0.25]], "relaxed_in": "r²SCAN", "starting_structure": "a calculated one from the Alexandria database"}, "ground_state": {"method": "r²SCAN", "program": "dft", "energy_above_hull_meV_per_atom": 49, "magnetic_order": "ferromagnetic", "kind_of_order_is_decided_in_this_method": false}, "notes_on_the_results": {"notes": ["Those differ slightly, which adds to the error of any difference between the runs, and can by itself fail a check.", "As the potential relaxes it, without DFT, the interstitial can rest in several forms. Form A is a pair of Ba atoms 3.48 Å apart, in place of one on a site of Ba. Form B, which is 0.03 eV higher, is at (0.21, 0.10, 0.25), with 4 Ba at 3.57 to 3.85 Å, 2 Cu at 3.64 Å and 2 Ni at 3.63 to 3.90 Å. Form C, which is 0.07 eV higher, is at (0.50, 0.25, 0.25), with 4 Ba at 3.60 to 3.80 Å and 2 Cu at 3.70 to 3.75 Å. Form D, which is 0.09 eV higher, is at (0.62, 0.24, 0.25), with 6 Ba at 3.57 to 3.96 Å and 1 Cu at 3.57 Å.", "The supercell's net moment is 3.5 μB with the interstitial at rest, and 2.8 at the saddle. Each was started from one pattern of spins, and other states of the spins or orbitals, which weren't searched, could shift the barrier.", "On the potential's interstitial and saddle, r²SCAN found forces of 0.04 eV/Å (rms). Relaxing them in r²SCAN moved atoms by up to 0.08 Å. That took 1 step for the interstitial and 1 step for the saddle.", "Of 30 candidate hops, the potential has a finished band for 17. The search dropped 6 of the 30 beforehand, for lying over about 5 eV halfway or for sliding to another resting place. With no correction for the cell's size, it has the limiting hop's top at 0.09 eV. The lowest hops that this calculation left to the potential are one from form B to form C, of 2.01 Å along ⟨1 −1 0⟩, with its top at 0.07 eV; one from form A to form A, in which 3 atoms move together, by 3.79, 1.70 and 1.70 Å, at 0.10 eV; one from form B to form B, of 2.44 Å along a, at 0.10 eV. Those with no finished band include one from form B to form C, in which 2 atoms move, by 3.51 and 3.43 Å, whose roughly relaxed middle lies at 0.61 eV.", "Joining hops into one network in all three directions takes 0.11 eV, by a calculation that rests partly on structures which only the potential relaxed.", "In the supercell the potential has 0.09 eV for the saddle that limits its own easiest path, and on the same structures, with no atom moved, a second potential, MACE-MPA-0, has 0.10 eV."]}, "run_times": {"this_property": ["The learned potential PET-OMat, relaxations and nudged elastic bands for an interstitial's hops, then single points of the smaller cell in MACE-MPA-0 (49 atoms, at least 17 paths, minima and saddles relaxed again with 289 atoms): 4.0 min on 16 vCPUs (Intel Xeon).", "The learned potential PET-OMat, finite-difference Hessian to precondition DFT's steps, 9 runs (49 atoms): 20 to 32 s each on 4 vCPUs, summing to 3.7 min.", "r²SCAN single point, 14 runs (49 atoms, 3×3×3 k-mesh, spin-polarised): 11 to 35 min each on 16 vCPUs, summing to 4.8 h.", "r²SCAN single point, with its SCF unconverged, 4 runs (49 atoms, 3×3×3 k-mesh, spin-polarised): 91 to 94 min each on 16 vCPUs (AMD EPYC), summing to 6.2 h.", "r²SCAN single point, 4 runs (49 atoms, 3×3×3 k-mesh, spin-polarised): 2.5 to 3.4 h each on 32 vCPUs (Intel Xeon), summing to 12 h.", "Together these used 565 vCPU-hours."]}}